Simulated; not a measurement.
{"formula": "NbB", "space_group": "Cmcm", "property": "vacancy", "of": {"defect": "Nb vacancy", "charge": 0}, "method": {"name": "r²SCAN supercell, relaxed in a fixed cell", "program": "dft", "known_error": "In 25 pure metals the vacancy's energy was 0.3 eV from the measured one on average and up to 1.1 eV off; no alloy or metallic compound was checked, and of magnetic compounds only two oxides, whose O vacancies were 0.3 and 0.9 eV too high."}, "notes": ["It is in a supercell of 60 atoms that repeats every 9.3 Å.", "In the compound the chemical potential of Nb is at most its element's, and wherever it is lower, the vacancy costs less by as much."], "values": {"formation_energy_with_its_atom_put_in_its_element_eV": 4.94, "the_same_with_no_atom_moved_eV": 5.16, "element_as": "bcc Nb (space group Im-3m)", "change_of_net_moment_muB": 0.0}, "structure": {"cell": {"a": 3.299, "b": 8.744, "c": 3.166}, "sites": [["Nb", "4c", 0, 0.1453, 0.25], ["B", "4c", 0, 0.4417, 0.25]], "relaxed_in": "r²SCAN", "starting_structure": "a measured one from the Crystallography Open Database"}, "ground_state": {"method": "r²SCAN", "program": "dft", "energy_above_hull_meV_per_atom": 0, "magnetic_order": "none"}, "notes_on_the_results": {"notes": ["Relaxing moves the nearest atoms: 7 B by between 0.07 Å inwards and 0.09 Å outwards.", "A learned potential (PET-OMat) gave DFT its first guess, and found no other low minimum by pushing the atoms around this vacancy."]}, "run_times": {"this_property": ["The learned potential PET-OMat, relaxations of a supercell with a vacancy (59 atoms, 1 defect position): 21 s on 16 vCPUs (AMD EPYC).", "r²SCAN relaxation in a fixed cell, 2 runs (3×3×3 k-mesh): 2.1 min (60 atoms, 3 steps) and 3.1 min (59 atoms, 6 steps) on 16 vCPUs (AMD EPYC).", "r²SCAN single point, 5 runs: from 8 s (4 atoms, 3,150 k-points) to 4.1 min (59 atoms, 3×3×3 k-mesh, spin-polarised) on 16 vCPUs, summing to 13 min.", "r²SCAN single point (4 atoms, 405 k-points): 2 s on 4 vCPUs (AMD EPYC).", "Together these used 4.9 vCPU-hours.", "Its runs, timed or not, include those on the perfect crystal, but not any shared ones behind its element's energy."]}}